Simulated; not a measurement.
{"formula": "FeC4PH12Br4", "space_group": "F-43m", "property": "altermagnetism and spin splitting", "method": {"name": "r²SCAN+rVV10", "program": "dft", "known_error": "Its classing of a given order agreed with a second analysis for all 137 antiferromagnets in our tests, so it is as sure as the calculated order and structure."}, "notes": ["The remaining notes are on the crystal's structure and ground state.", "Without a U, the gap in r²SCAN+rVV10 of a compound with moments on an open d shell can be several times too narrow.", "r²SCAN+rVV10 can choose the wrong magnetic order, or give one to a crystal that really has none."], "structure": {"cell": {"a": 10.947}, "sites": [["Fe", "4a", 0, 0, 0], ["C", "16e", 0.4058, 0.4058, 0.4058], ["P", "4b", 0.5, 0.5, 0.5], ["H", "48h", 0.1515, 0.1515, 0.4638], ["Br", "16e", 0.8763, 0.8763, 0.8763]], "relaxed_in": "r²SCAN+rVV10", "starting_structure": "a calculated one from the Materials Project"}, "values": {"is_altermagnet": false, "largest_spin_moment_within_a_sphere_μB": 3.77}, "ground_state": {"method": "r²SCAN+rVV10", "program": "dft", "energy_above_hull_meV_per_atom": 0, "magnetic_order": "antiferromagnetic"}, "notes_on_the_results": {"notes": ["In the calculated order, spins are opposed in 2/3 of the Fe–Fe pairs at 7.74 Å and in none at 10.95 Å. The real crystal's pattern can be another.", "It isn't an altermagnet, since a translation takes one spin's atoms to the other's, which makes the two spins' bands the same at every k-point. None of the orders that were searched is one."]}}